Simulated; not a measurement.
{"formula": "BaTm2CuO5", "space_group": "Pnma", "property": "Bader charges", "method": {"name": "r²SCAN+U (U = 3 eV on Cu), with Bader's analysis of the density", "program": "our DFT code", "known_error": "In our tests on ten compounds of lanthanides with 4f in the core, our DFT code's charge on the lanthanide was 0.03 to 0.08 e higher than VASP's, and no other element's differed by more."}, "notes": ["Sites are numbered by element in the order of the structure's list, and are given only where an element's atoms differ by 0.05 e or more.", "A Bader charge is not an oxidation state: in a salt it's usually smaller, and in an alloy it also counts how the atoms share the space.", "Our own script averages the atoms' charges, and gives any maximum of the density on a bond between two like atoms of a non-metal or metalloid to those atoms.", "The remaining notes are on the crystal's structure and ground state.", "Tm is calculated as trivalent, with its 4f electrons held in the core, so their moment and levels are left out. Its PAW file is pslibrary's, regenerated with an added f projector that was set by agreement with VASP.", "Tm's empty 4f level may really lie below the conduction band, and narrow the gap.", "In our tests on ten oxides and oxychlorides of divalent Cu, the gap in r²SCAN with a U missed measured ones by 0.4 eV on average, and was from 1.0 too narrow to 0.4 too wide.", "r²SCAN+U can choose the wrong magnetic order, or give one to a crystal that really has none."], "structure": {"cell": {"a": 12.016, "b": 5.597, "c": 7.042}, "sites": [["Ba", "4c", 0.0957, 0.25, 0.0706], ["Tm", "4c", 0.212, 0.25, 0.6168], ["Tm", "4c", 0.4261, 0.25, 0.8979], ["Cu", "4c", 0.3398, 0.25, 0.2862], ["O", "4c", 0.3986, 0.25, 0.5855], ["O", "8d", 0.0677, 0.5043, 0.6622], ["O", "8d", 0.2274, 0.0025, 0.3592]], "relaxed_in": "r²SCAN+U (U = 3 eV on Cu)", "starting_structure": "a calculated one from the Materials Project"}, "values": {"mean_charges_e": {"Ba": 1.54, "Tm": 2.16, "Cu": 1.07, "O": -1.39}, "charges_of_unlike_sites_e": {"O1": -1.42, "O2": -1.37, "O3": -1.38}, "mean_basin_volumes_Å3": {"Ba": 22.1, "Tm": 11.8, "Cu": 9.5, "O": 12.6}}, "ground_state": {"method": "r²SCAN+U", "program": "our DFT code", "energy_above_hull_meV_per_atom": 0, "magnetic_order_without_4f_moments": "antiferromagnetic"}, "run_times": {"this_property": ["Our DFT code, r²SCAN+U single point with Bader charges (72 atoms, 48 k-points, spin-polarised): 3.1 min on 16 vCPUs (AMD EPYC)."]}}